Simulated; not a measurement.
{"material": "amorphous SiO₂/largely crystalline HfO₂ with an oxide layer of Ge, at 3.6×10¹⁴ cations/cm²", "family": "thinner and thicker dipole layers between amorphous silica and largely crystalline hafnia", "design": {"dopant": "Ge", "codopant": null, "share": 50, "cations": 4}, "added_cations_1e14_per_cm2": {"Ge": 3.63}, "method": "Learned potentials made this structure. NEP89 quenched the two films, and PET-MAD relaxed them, and then, with every mass set to 25 u, melted the middle of the stack at 5000 K, held it at 3200 K for 4.5 ps, cooled it to 1400 K in 9 ps and then to 100 K, and relaxed it. r²SCAN at 500 eV (PAW, Γ point, dipole correction) then relaxed it for up to 12 steps, towards 0.12 eV/Å. Atoms tagged 0 stayed where the potentials put them, and those tagged 2 moved as one body. The undoped stacks' and crystalline oxides' values were calculated beforehand in the DFT code, with the same PAW files. A threshold shift is the vacuum step of a blank, which is the same stack with a layer of HfO₂, less this stack's. The blank's layer has as many cations as this one. What HSE06 adds to the blank is taken from a blank with eight. No cell was tested for whether bonds still join the silica to the hafnia.", "check_against_measurements": "At this dose the method failed its check. With La, Al and Y, mean shifts from the blank were 0.165 V off, where predicting no shift gives 0.166, though the three came out in the measured order. From the stack with no layer, which wasn't the check's zero, they were 0.05 V off. The measured values were interpolated or scaled from other doses, and the other elements and quantities are unchecked at this one. No measured shift was compared for Ge.", "limits": "There is no silicon channel, gate metal or fixed charge, and the layer was put at the interface by hand. The potentials have no explicit long-range electrostatics. PET-MAD's energies favour large dipoles more than r²SCAN's do, so it probably exaggerates differences between layers. The slab's free faces can set its gap. The melt's height is fixed by an assumed volume for each oxide, which the added thickness mostly repeats.", "note": "This is one small glass. Its step scatters from glass to glass by 0.6 to 1.2 V, depending on the layer, so only the mean of many is a prediction. A state's shares are as the DFT code divides it among the atoms, and another division would give other shares.", "zero_of_the_shifts": "The blank only adds HfO₂ to HfO₂, which should shift nothing, yet its vacuum step lies 0.21 ± 0.05 V from that of the stack with no layer, for an unknown cause. So the zero of these shifts is unsure by about that much, and those from the blank were mostly more negative than the measured ones.", "threshold_shift_of_all_cells_V": {"mean": 0.013, "standard_error": 0.075, "cells": 125, "mean_from_the_stack_with_no_layer": 0.232}, "r2SCAN": {"vacuum_step_hafnia_less_silica_eV": -1.159, "slab_gap_eV": 3.97, "highest_filled_state_shares": {"O": 0.95, "Si": 0.0, "Hf": 0.05, "Ge": 0.0}, "lowest_empty_state_shares": {"O": 0.58, "Si": 0.06, "Hf": 0.08, "Ge": 0.28}, "threshold_shift_V": -1.316, "largest_force_left_eV_per_angstrom": 0.097, "dopants": {"Ge": {"effective_coordination_number": 4.16, "oxygen_bond_angstrom": 1.774, "share_of_its_oxygens_on_Si": 0.6, "share_of_its_oxygens_on_Hf": 0.4}}, "Si_O_Si_bridges": 41, "oxygens_on_one_Si": 14, "O_O_bonds": 0}, "structure_from_the_learned_potentials": {"cell_angstrom": [10.5, 10.5, 28.0], "elements": "O O O O O O Si Si Si O O O Si O Si Si Si Si O O O O O Si O O O Si O O Si O O O Si O O O Si O O Si O O O O O Si Si O Si O O O O O Si O O Si O Si O Si Si Si O O Si O O O O Hf Hf O Hf Hf O O Hf O O O Hf O O O O O O O Hf O Hf O O O O O Hf Hf O O O Hf Hf Hf O Hf O Hf O O O Hf O Hf O O O O O Hf O O O O O Hf O O Hf O Hf O O O Hf O O Hf Hf O Ge Ge O O Ge O O O O O Ge O", "tags": "110011000000110100011000011101011011011011000001000010111000010101010111122221121222212121222121212221222112111121121212212111122212111111112212111111111111", "positions_angstrom": [[2.262, 6.535, 13.061], [3.568, 4.216, 13.086], [2.245, 6.961, 6.027], [9.739, 0.756, 5.24], [7.453, 5.921, 11.899], [7.356, 10.115, 9.931], [4.377, 3.445, 6.808], [8.325, 4.834, 6.588], [2.793, 5.748, 6.955], [3.972, 4.904, 6.176], [1.731, 2.239, 8.878], [9.006, 8.667, 5.568], [3.825, 0.047, 14.012], [4.165, 7.922, 10.562], [6.05, 4.673, 8.816], [7.913, 2.752, 13.038], [5.438, 9.182, 6.644], [8.047, 7.608, 6.365], [8.058, 1.578, 7.011], [2.607, 0.936, 10.85], [8.735, 2.41, 14.434], [2.16, 9.079, 7.777], [0.265, 2.458, 6.817], [9.608, 6.411, 8.599], [4.755, 3.789, 8.368], [7.122, 4.127, 9.916], [1.106, 9.921, 12.557], [0.111, 10.192, 11.293], [3.973, 8.956, 5.969], [7.362, 1.339, 12.38], [6.451, 1.424, 6.888], [8.742, 3.628, 11.888], [3.71, 3.909, 16.962], [10.213, 9.863, 7.447], [3.249, 4.036, 11.506], [3.401, 5.386, 10.653], [1.187, 9.284, 5.37], [5.599, 6.108, 9.384], [4.073, 1.342, 11.364], [9.506, 5.06, 7.701], [9.296, 5.795, 10.092], [1.309, 6.912, 14.325], [5.422, 9.258, 8.287], [1.712, 4.614, 7.427], [3.032, 2.526, 6.694], [6.487, 8.022, 6.238], [5.645, 2.652, 6.176], [4.076, 6.518, 9.716], [9.346, 2.083, 6.15], [3.34, 6.514, 8.267], [2.411, 8.58, 6.241], [6.914, 4.845, 7.435], [9.171, 9.708, 11.849], [8.411, 7.38, 7.974], [0.55, 9.402, 9.946], [0.1, 1.288, 10.891], [1.479, 2.024, 10.452], [0.404, 7.352, 8.37], [8.251, 6.157, 5.651], [1.647, 2.975, 7.449], [6.047, 0.08, 6.085], [1.039, 9.767, 14.172], [5.942, 1.275, 8.421], [8.193, 4.87, 10.928], [10.173, 9.781, 5.826], [5.904, 10.433, 9.298], [8.738, 3.546, 5.667], [5.03, 0.256, 10.636], [0.667, 8.96, 8.391], [4.329, 2.901, 11.004], [2.305, 0.264, 14.794], [4.122, 1.238, 12.973], [4.943, 6.718, 12.983], [2.076, 4.396, 21.228], [9.073, 4.389, 21.234], [0.324, 0.254, 20.936], [0.329, 6.979, 22.329], [7.541, 8.176, 18.633], [5.65, 9.091, 18.901], [7.327, 5.504, 20.949], [9.003, 8.203, 15.345], [7.327, 0.255, 20.943], [5.578, 5.835, 22.76], [0.308, 2.976, 20.745], [3.825, 1.726, 22.329], [6.982, 6.355, 17.783], [2.074, 0.586, 22.746], [1.857, 1.774, 18.155], [5.572, 3.024, 22.713], [2.178, 9.484, 19.086], [2.084, 8.279, 22.692], [3.843, 8.228, 20.74], [0.32, 1.727, 22.328], [9.782, 7.303, 16.898], [3.834, 6.981, 22.328], [2.223, 5.907, 15.36], [9.079, 8.276, 22.706], [3.799, 9.163, 16.996], [2.08, 5.839, 22.752], [2.067, 3.026, 22.695], [5.579, 9.641, 21.224], [0.201, 8.305, 18.578], [9.075, 0.581, 22.754], [3.828, 0.255, 20.934], [5.584, 8.277, 22.704], [8.92, 5.501, 17.689], [5.75, 10.37, 16.884], [5.578, 4.39, 21.237], [4.985, 0.015, 15.09], [3.776, 2.77, 18.639], [2.122, 4.149, 19.082], [5.601, 4.97, 17.141], [5.57, 0.581, 22.752], [9.998, 9.82, 14.622], [1.861, 7.033, 18.406], [7.323, 1.727, 22.336], [6.743, 3.741, 13.558], [9.074, 9.64, 21.227], [4.36, 1.047, 17.865], [9.082, 5.834, 22.758], [3.833, 2.976, 20.748], [4.21, 6.341, 17.753], [3.831, 5.503, 20.944], [2.291, 0.024, 17.255], [7.609, 6.952, 14.792], [5.406, 4.016, 18.915], [7.591, 4.164, 16.55], [9.066, 3.024, 22.712], [7.321, 2.974, 20.751], [2.077, 9.645, 21.22], [9.061, 9.457, 19.103], [0.325, 5.502, 20.943], [3.74, 8.071, 18.633], [0.6, 9.633, 17.111], [0.245, 3.04, 18.521], [9.136, 4.158, 19.124], [9.593, 2.189, 17.161], [9.13, 6.876, 19.145], [2.294, 5.368, 17.376], [5.003, 5.466, 15.112], [0.323, 8.226, 20.743], [7.331, 6.981, 22.335], [6.646, 5.72, 13.67], [7.333, 8.225, 20.746], [7.534, 10.242, 11.669], [3.61, 5.721, 13.968], [7.411, 9.052, 16.748], [0.351, 4.672, 17.239], [8.211, 2.49, 16.134], [1.759, 3.41, 11.256], [6.92, 1.425, 16.575], [10.228, 6.856, 14.278], [3.752, 9.193, 13.113], [6.464, 9.0, 12.362], [4.858, 8.287, 12.134], [1.698, 8.411, 14.774]]}, "structure_after_r2SCAN": {"cell_angstrom": [10.5, 10.5, 28.0], "elements": "O O O O O O Si Si Si O O O Si O Si Si Si Si O O O O O Si O O O Si O O Si O O O Si O O O Si O O Si O O O O O Si Si O Si O O O O O Si O O Si O Si O Si Si Si O O Si O O O O Hf Hf O Hf Hf O O Hf O O O Hf O O O O O O O Hf O Hf O O O O O Hf Hf O O O Hf Hf Hf O Hf O Hf O O O Hf O Hf O O O O O Hf O O O O O Hf O O Hf O Hf O O O Hf O O Hf Hf O Ge Ge O O Ge O O O O O Ge O", "tags": "110011000000110100011000011101011011011011000001000010111000010101010111122221121222212121222121212221222112111121121212212111122212111111112212111111111111", "positions_angstrom": [[2.335, 6.553, 12.939], [3.584, 4.199, 13.035], [2.245, 6.961, 6.027], [9.739, 0.756, 5.24], [7.447, 5.91, 11.826], [7.366, 10.097, 9.887], [4.377, 3.445, 6.808], [8.325, 4.834, 6.588], [2.793, 5.748, 6.955], [3.972, 4.904, 6.176], [1.731, 2.239, 8.878], [9.006, 8.667, 5.568], [3.861, 0.033, 13.952], [4.154, 7.915, 10.533], [6.05, 4.673, 8.816], [7.96, 2.718, 12.946], [5.438, 9.182, 6.644], [8.047, 7.608, 6.365], [8.058, 1.578, 7.011], [2.599, 0.912, 10.824], [8.805, 2.327, 14.304], [2.16, 9.079, 7.777], [0.265, 2.458, 6.817], [9.608, 6.411, 8.599], [4.755, 3.789, 8.368], [7.133, 4.106, 9.889], [1.126, 9.917, 12.519], [0.113, 10.179, 11.278], [3.973, 8.956, 5.969], [7.384, 1.327, 12.27], [6.451, 1.424, 6.888], [8.79, 3.616, 11.821], [3.812, 3.778, 16.805], [10.213, 9.863, 7.447], [3.246, 4.009, 11.465], [3.4, 5.356, 10.614], [1.187, 9.284, 5.37], [5.603, 6.104, 9.389], [4.066, 1.324, 11.326], [9.506, 5.06, 7.701], [9.32, 5.786, 10.082], [1.357, 6.897, 14.184], [5.422, 9.258, 8.287], [1.712, 4.614, 7.427], [3.032, 2.526, 6.694], [6.487, 8.022, 6.238], [5.645, 2.652, 6.176], [4.075, 6.506, 9.707], [9.346, 2.083, 6.15], [3.34, 6.514, 8.267], [2.411, 8.58, 6.241], [6.914, 4.845, 7.435], [9.179, 9.663, 11.818], [8.411, 7.38, 7.974], [0.565, 9.398, 9.937], [0.084, 1.273, 10.877], [1.467, 2.005, 10.445], [0.404, 7.352, 8.37], [8.251, 6.157, 5.651], [1.647, 2.975, 7.449], [6.047, 0.08, 6.085], [1.06, 9.75, 14.128], [5.942, 1.275, 8.421], [8.21, 4.853, 10.887], [10.173, 9.781, 5.826], [5.91, 10.43, 9.285], [8.738, 3.546, 5.667], [5.034, 0.234, 10.622], [0.667, 8.96, 8.391], [4.316, 2.876, 10.946], [2.349, 0.228, 14.746], [4.117, 1.249, 12.934], [4.985, 6.714, 12.925], [2.182, 4.234, 21.059], [9.179, 4.227, 21.065], [0.43, 0.092, 20.767], [0.435, 6.817, 22.16], [7.64, 8.035, 18.474], [5.752, 8.963, 18.75], [7.433, 5.342, 20.78], [9.063, 8.147, 15.225], [7.433, 0.093, 20.774], [5.684, 5.673, 22.591], [0.414, 2.814, 20.576], [3.931, 1.564, 22.16], [7.084, 6.225, 17.64], [2.18, 0.424, 22.577], [1.965, 1.655, 18.005], [5.679, 2.862, 22.544], [2.289, 9.342, 18.933], [2.19, 8.117, 22.523], [3.949, 8.066, 20.572], [0.426, 1.565, 22.159], [9.858, 7.214, 16.741], [3.94, 6.819, 22.159], [2.272, 5.882, 15.228], [9.186, 8.114, 22.537], [3.903, 9.032, 16.841], [2.186, 5.677, 22.583], [2.174, 2.864, 22.526], [5.685, 9.479, 21.055], [0.307, 8.177, 18.414], [9.182, 0.419, 22.585], [3.935, 0.093, 20.765], [5.69, 8.115, 22.535], [9.035, 5.38, 17.528], [5.844, 10.259, 16.771], [5.685, 4.228, 21.068], [5.046, -0.01, 14.999], [3.869, 2.642, 18.482], [2.22, 4.028, 18.916], [5.704, 4.844, 17.009], [5.677, 0.419, 22.583], [10.024, 9.822, 14.568], [1.964, 6.905, 18.23], [7.429, 1.565, 22.167], [6.79, 3.693, 13.481], [9.181, 9.478, 21.058], [4.459, 0.912, 17.755], [9.188, 5.672, 22.589], [3.939, 2.814, 20.578], [4.313, 6.198, 17.635], [3.937, 5.341, 20.775], [2.393, -0.094, 17.127], [7.683, 6.864, 14.704], [5.513, 3.871, 18.76], [7.692, 4.046, 16.403], [9.173, 2.862, 22.543], [7.427, 2.812, 20.582], [2.183, 9.483, 21.052], [9.161, 9.308, 18.937], [0.432, 5.34, 20.774], [3.841, 7.938, 18.47], [0.698, 9.536, 16.978], [0.348, 2.916, 18.353], [9.243, 4.022, 18.95], [9.705, 2.061, 16.992], [9.248, 6.733, 18.982], [2.396, 5.241, 17.216], [5.047, 5.42, 15.015], [0.429, 8.064, 20.574], [7.438, 6.819, 22.166], [6.676, 5.671, 13.597], [7.439, 8.063, 20.577], [7.552, 10.213, 11.619], [3.654, 5.72, 13.878], [7.495, 8.947, 16.605], [0.456, 4.545, 17.069], [8.304, 2.374, 16.006], [1.751, 3.384, 11.253], [7.017, 1.316, 16.47], [10.281, 6.842, 14.1], [3.769, 9.188, 13.054], [6.481, 8.984, 12.318], [4.875, 8.283, 12.085], [1.728, 8.382, 14.69]]}, "run_times": ["melt and quench of 2 cells with the learned potential PET-MAD, 64 runs (156 atoms): 2,518 to 5,607 s each on 4 vCPUs (AMD EPYC, Intel Xeon).", "r²SCAN relaxation, 128 runs (156 atoms): 89 to 1,239 s each on 16 vCPUs (AMD EPYC, Intel Xeon).", "HSE06 single point, 3 runs (156 atoms): 444 to 1,556 s each on 16 vCPUs (AMD EPYC, Intel Xeon)."]}